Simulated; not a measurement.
{"formula": "Pr2NF3", "space_group": "C2/m", "property": "band gap", "method": {"name": "HSE06, without phonons or spin–orbit coupling", "program": "our DFT code", "known_error": "In our tests on six semiconductors with 4f electrons in the core, HSE06's gap was narrower than the measured one, mostly an edge of absorption, by 0.35 eV on average and by up to 0.6."}, "notes": ["HSE06's band edges were sought on its k-mesh, at points where the ground state's bands lie at or near their edges, and where its own levels pointed to a narrower gap. So a place that symmetry doesn't fix is usually taken from those bands, and is only rough.", "Real 4f levels can lie within the gap, and absorb light below it.", "Coordinates of k are in the reciprocal axes of the conventional cell.", "The remaining notes are on the crystal's structure and ground state.", "Pr is calculated as trivalent, with its 4f electrons held in the core, so their moment and levels are left out. Its PAW file is pslibrary's, regenerated with an added f projector that was set by agreement with VASP.", "Pr's filled 4f level can really lie above the anions' bands, and narrow the gap greatly. Pr₂O₃'s measured optical gap is 3.9 eV (quoted by Boust et al., arXiv:2110.00400), while in our test HSE06 gave 5.3 with Pr's 4f shell frozen."], "structure": {"cell": {"a": 13.728, "b": 4.043, "c": 7.064, "beta": 99.91}, "sites": [["Pr", "4i", 0.1076, 0, 0.3863], ["Pr", "4i", 0.3773, 0, 0.1446], ["N", "4i", 0.0657, 0, 0.698], ["F", "4i", 0.1995, 0, 0.0927], ["F", "4i", 0.3129, 0, 0.4654], ["F", "4i", 0.431, 0, 0.8279]], "relaxed_in": "r²SCAN", "starting_structure": "a guess, made by putting other elements into another crystal's structure, and relaxing or resizing it with learned potentials"}, "values": {"band_gap_eV": 3.96, "gap_type": "indirect", "valence_top_at": "zone-boundary point k = (0.5, 0.5, 0)", "conduction_bottom_at": "Γ", "least_direct_gap_eV": 4.2, "least_direct_gap_at": "near k = (1, 0.4, 0)"}, "ground_state": {"method": "r²SCAN", "program": "our DFT code", "energy_above_hull_meV_per_atom": 0, "band_gap_eV": 3.2, "magnetic_order_without_4f_moments": "none"}, "run_times": {"this_property": ["Our DFT code, HSE06 single point with band energies (12 atoms, 36 k-points, bands at 7 k-points): 99 s on 16 vCPUs (Intel Xeon)."]}}